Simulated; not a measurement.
{"formula": "Bi2VSe4", "space_group": "C2/m", "property": "magnetic ground state among collinear orders", "method": {"name": "r²SCAN+rVV10", "program": "dft", "known_error": "On insulators without a U in our tests, it told rightly whether a magnet has a net moment or is an antiferromagnet in 124 of 135, missed measured ordered moments by 0.4 μB on average, and gave an order to 9 of 22 that really have none. Its competing phases and elements may have used any of our builds. Put on one zero, their energies agreed within 0.13 meV per atom in nine of ten, but about one magnetic run in fifty ended in another state."}, "notes": ["The moments are spins alone, and a site's is that within a sphere whose radius is about 0.4 of its atom's shortest bond.", "A label such as Bi2 counts that element's sites, in the structure's order.", "The values with spin–orbit coupling rest on a further run, with no atom moved and the spins started along c. All the others leave it out.", "The ground state's two gaps alone don't show whether spin–orbit coupling has inverted the bands.", "Without spin–orbit coupling, the gap in r²SCAN+rVV10 of a compound of Pb, Bi or Po can be far wider than the real one, as it is in PbTe and Bi₂Te₃.", "With spin–orbit coupling a gap in r²SCAN+rVV10 is usually too narrow, unless the bands are inverted, so it needn't be nearer the real one than the gap without."], "caution": "Some of these results are doubtful; see the notes after them.", "structure": {"cell": {"a": 13.018, "b": 4.021, "c": 15.328, "beta": 114.78}, "sites": [["Bi", "4i", 0.152, 0, 0.371], ["Bi", "4i", 0.209, 0, 0.8574], ["V", "2a", 0, 0, 0], ["V", "2d", 0, 0.5, 0.5], ["Se", "4i", 0.1496, 0, 0.5535], ["Se", "4i", 0.1593, 0, 0.1739], ["Se", "4i", 0.3872, 0, 0.0377], ["Se", "4i", 0.4873, 0, 0.3213]], "relaxed_in": "r²SCAN+rVV10", "starting_structure": "a guess, made by putting other elements into another crystal's structure, and relaxing or resizing it with learned potentials"}, "values": {"magnetic_order": "ferromagnetic", "kind_of_order_is_decided_in_this_method": false, "net_moment_μB_per_formula_unit": 3.0, "magnetisation_T": 0.19, "site_moments_μB": {"Bi2": 0.05, "V1": 2.45, "V2": 2.53, "Se2": -0.03}, "with_spin_orbit": {"sizes_of_spin_moments_μB": {"V": 2.45}, "net_spin_moment_μB_per_formula_unit": 2.92}, "without_it_on_the_same_k_points": {"sizes_of_spin_moments_μB": {"V": 2.49}, "net_spin_moment_μB_per_formula_unit": 3.0}, "list_of_orders": [{"order": "parallel spins", "energy_meV_per_magnetic_atom": 0}, {"order": "spins opposed in none of the V1–V1 pairs at 4.02 Å, none at 6.81 Å and half of the V1–V2 pairs at 7.70 Å", "energy_meV_per_magnetic_atom": 0.7}, {"order": "spins opposed in none of the V1–V1 pairs at 4.02 Å, all at 6.81 Å and all of the V1–V2 pairs at 7.70 Å", "energy_meV_per_magnetic_atom": 1.1}, {"order": "spins opposed in all of the V1–V1 pairs at 4.02 Å, half at 6.81 Å and none of the V1–V2 pairs at 7.70 Å", "energy_meV_per_magnetic_atom": 11.6}]}, "ground_state": {"method": "r²SCAN+rVV10", "program": "dft", "energy_above_hull_meV_per_atom": 39}, "notes_on_the_results": {"notes": ["By their coarse meshes of k-points, the list's energies can be several meV off.", "The magnetic order is undecided, since the lowest states are too close to rank with confidence. One of them has opposed spins and no net moment, and the values are for another.", "This is the lowest state found from 12 collinear starts. The list's distances and energies, per V, are from rougher runs with fewer k-points, on the structure relaxed from parallel spins. An order that turns over less often, as with two layers up and two down, or unevenly, as with one spin in four, lies closer to parallel spins, at +0.7 meV per V with the full k-points, but isn't counted as the best other state. The gap depends on the order: in r²SCAN+rVV10 and on the same k-points, another state, with opposed spins and no net moment, has a gap that is 0.06 eV wider. The list leaves out further states, from +1.1 up."]}}